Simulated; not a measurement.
{"formula": "Y2AlF9", "space_group": "P-3m1", "property": "surface energy and band edges", "of": {"face": "(1 0 -1 0)", "terminations": ["half a plane of F, with AlF at 0.74 Å beneath it as cut", "half a plane of F, with F at 0.74 Å beneath it as cut"]}, "method": {"name": "r²SCAN on a slab", "program": "dft"}, "notes": ["The cut leaves half of one plane on each side, and a face that ends in a whole plane can have very different values.", "The slab's two sides differ, so its energy and stress are their means, and any pair of numbers is in the order of the terminations.", "The slab is bare and stoichiometric. A learned potential (PET-OMat) chose its cut and starting positions, from which r²SCAN relaxed it, with its middle held.", "The remaining notes are on the crystal's structure and ground state.", "The gap of a halide in r²SCAN is typically 25 to 35% too narrow, by our tests."], "caution": "Some of these results are doubtful; see the notes after them.", "structure": {"cell": {"a": 5.77, "c": 7.152}, "sites": [["Y", "2d", "1/3", "2/3", 0.309], ["Al", "1a", 0, 0, 0], ["F", "3f", 0.5, 0, 0.5], ["F", "6i", 0.1487, 0.8513, 0.1445]], "relaxed_in": "r²SCAN", "starting_structure": "a calculated one, made by putting other elements into a structure from the Materials Project or the Crystallography Open Database and relaxing it with the learned potential PET-OMat", "slab": {"atoms": 60, "thickness_A": 25.0, "surface_cell": {"a": 5.77, "b": 7.15, "gamma": 90.0}}}, "values": {"mean_surface_energy_J_per_m2": null, "ionisation_energy_eV": null, "electron_affinity_eV": null}, "ground_state": {"method": "r²SCAN", "program": "dft", "energy_above_hull_meV_per_atom": 73, "magnetic_order": "none"}, "notes_on_the_results": {"notes": ["More than 3.5 Å below the face, neighbouring atoms move 0.8 Å against each other as the slab relaxes, so it may no longer be a piece of this crystal. So its figures are unreliable, and none is given as a value.", "The cut breaks 4.8 Al–F (1.81 Å) and 4.8 Y–F (2.15 to 2.19 Å) bonds per nm², for the two new faces together.", "The remaining notes are on the crystal's structure and ground state.", "The crystal's relaxation began in space group P321 with 12 atoms in the primitive cell, and ended within 0.03 Å of the higher symmetry of space group P-3m1."], "on_the_method": {"known_error": "None applies, since it gives no value."}}, "run_times": {"this_property": ["The learned potential PET-OMat, first guess at the structure, which DFT may not use (12 atoms): 10 s on 4 vCPUs (Intel Xeon).", "The learned potential PET-OMat, screening and relaxations of candidate slabs, 3 runs (at most 128 atoms): from 98 s (1 face) to 19 min (12 faces) on 16 vCPUs (AMD EPYC), summing to 23 min.", "r²SCAN relaxation in a fixed cell, 6 runs (cell with vacuum): from 33 s (48 atoms, 6 k-points, 7 steps) to 1.7 min (72 atoms, 4 k-points, 16 steps) on 16 vCPUs (AMD EPYC), summing to 6.7 min.", "r²SCAN single point, 9 runs (cell with vacuum): from 15 s (36 atoms, 12 k-points) to 41 s (72 atoms, 12 k-points) on 16 vCPUs (AMD EPYC), summing to 4.1 min.", "r²SCAN single point, 3 runs: from 14 s (12 atoms, 60 k-points) to 27 s (24 atoms, 48 k-points) on 4 vCPUs (AMD EPYC), summing to 63 s.", "r²SCAN single point with band energies, 2 runs (12 k-points, cell with vacuum): 56 s (60 atoms, bands at 29 k-points) and 1.8 min (72 atoms, bands at 22 k-points) on 16 vCPUs (AMD EPYC).", "r²SCAN single point with band energies (12 atoms, 36 k-points, bands at 1 k-point): 7 s on 4 vCPUs (AMD EPYC).", "HSE06 single point with band energies (12 atoms, 36 k-points, bands at 1 k-point): 8 s on 16 vCPUs (AMD EPYC).", "HSE06 single point (48 atoms, 6 k-points, cell with vacuum): 84 s on 16 vCPUs (AMD EPYC).", "Together these used 10 vCPU-hours.", "These runs were for 4 cuts of its faces together."]}}